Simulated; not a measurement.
{"formula": "BaIr4Sn6", "space_group": "I-42m", "property": "vacancy", "of": {"defect": "Sn vacancy", "site": ["Sn", "4c", 0, 0.5, 0], "charge": 0}, "method": {"name": "r²SCAN supercell, relaxed in a fixed cell", "program": "dft", "known_error": "In 25 pure metals the vacancy's energy was 0.3 eV from the measured one on average and up to 1.1 eV off; no alloy or metallic compound was checked, and of magnetic compounds only two oxides, whose O vacancies were 0.3 and 0.9 eV too high."}, "notes": ["It is in a supercell of 55 atoms that repeats every 10.1 Å.", "In the compound the chemical potential of Sn is at most its element's, and wherever it is lower, the vacancy costs less by as much.", "An element's sites are numbered in the order in which the structure lists them.", "The values leave out spin–orbit coupling."], "values": {"formation_energy_with_its_atom_put_in_its_element_eV": 1.16, "the_same_with_no_atom_moved_eV": 2.3, "element_as": "grey Sn (space group Fd-3m)", "change_of_net_moment_muB": 0.0}, "structure": {"cell": {"a": 7.116, "c": 9.68}, "sites": [["Ba", "2a", 0, 0, 0], ["Ir", "8i", 0.1756, 0.1756, 0.4165], ["Sn", "4c", 0, 0.5, 0], ["Sn", "8i", 0.1729, 0.1729, 0.6976]], "relaxed_in": "r²SCAN", "starting_structure": "a calculated one from the Open Quantum Materials Database"}, "ground_state": {"method": "r²SCAN", "program": "dft", "energy_above_hull_meV_per_atom": 0, "magnetic_order": "none"}, "notes_on_the_results": {"notes": ["Of the sites that DFT relaxed, the cheapest is Sn1.", "Relaxing moves the nearest atoms: 4 Ir by 0.18 Å outwards on average; 4 Sn by 0.21 Å inwards on average.", "A learned potential (PET-OMat) gave DFT its first guesses, and found no other low minimum by pushing the atoms around this vacancy. Also relaxed: Sn2, 0.80 eV higher (its largest move is Ba's 0.38 Å and its shortest new contact is Ir–Ir at 3.11 Å). That comparison is only on the relaxation's coarser k-points."]}, "run_times": {"this_property": ["The learned potential PET-OMat, relaxations of a supercell with a vacancy (54 atoms, 2 defect positions): 36 s on 16 vCPUs (AMD EPYC).", "r²SCAN relaxation in a fixed cell, 4 runs (18 k-points): from 2.1 min (55 atoms, 5 steps) to 3.8 min (54 atoms, 9 steps) on 16 vCPUs (Intel Xeon), summing to 11 min.", "r²SCAN single point, 10 runs: from 45 s (54 atoms, 18 k-points) to 12 min (54 atoms, 135 k-points) on 16 vCPUs (Intel Xeon), summing to 32 min.", "r²SCAN single point (11 atoms, 90 k-points): 30 s on 4 vCPUs (Intel Xeon).", "Together these used 12 vCPU-hours.", "Its runs, timed or not, include those on the perfect crystal, but not any shared ones behind its element's energy."]}}